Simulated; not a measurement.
{"formula": "KInW2O8", "space_group": "P-3m1", "property": "band gap", "method": {"name": "HSE06, without phonons or spin–orbit coupling, but for the values that name the coupling", "program": "dft"}, "notes": ["HSE06's band edges were sought on its k-mesh, at points where the ground state's bands lie at or near their edges, and where its own levels pointed to a narrower gap. So a place that symmetry doesn't fix is usually taken from those bands, and is only rough.", "The change that spin–orbit coupling makes to the gap is from HSE06 made self-consistent with it.", "Coordinates of k are in the reciprocal axes of the conventional cell.", "The remaining notes are on the crystal's structure and ground state.", "A real form can lie above another if it is made at high pressure or temperature. DFT can also misrank two forms, as r²SCAN puts rutile above anatase, and hcp Co above bcc."], "caution": "The crystal's structure or ground state is in some doubt; see the notes after the results.", "values": {"band_gap_eV": 6.28, "gap_type": "indirect", "valence_top_at": "M", "conduction_bottom_at": "near k = (0.39, 0, 0.39)", "least_direct_gap_eV": 6.33, "least_direct_gap_at": "M", "band_gap_with_spin_orbit_eV": 6.26, "least_direct_gap_with_spin_orbit_eV": 6.31}, "structure": {"cell": {"a": 5.853, "c": 7.198}, "sites": [["K", "1a", 0, 0, 0], ["In", "1b", 0, 0, 0.5], ["W", "2d", "1/3", "2/3", 0.2409], ["O", "2d", "1/3", "2/3", 0.9996], ["O", "6i", 0.1659, 0.8341, 0.3187]], "relaxed_in": "r²SCAN", "starting_structure": "a measured one from the Crystallography Open Database"}, "ground_state": {"method": "r²SCAN", "program": "dft", "energy_above_hull_meV_per_atom": 34, "band_gap_eV": 5.2, "band_gap_with_spin_orbit_eV": 5.16, "magnetic_order": "none"}, "notes_on_the_results": {"notes": ["The remaining notes are on the crystal's structure and ground state.", "The crystal's relaxation began in space group P-3c1 with 24 atoms in the primitive cell, and ended within 0.03 Å of the higher symmetry of space group P-3m1.", "The crystal lies 34 meV per atom above another structure of this formula, one built by analogy in space group C2/c."], "on_the_method": {"known_error": "In our tests on 35 oxides of early transition metals to which it gave over 4 eV, HSE06's gap was always wider than the measured one, mostly an edge of absorption, by 1.0 eV on average."}}, "run_times": {"this_property": ["HSE06 single point with band energies, 2 runs (12 atoms): 12 s (18 k-points, bands at 2 k-points) and 22 s (36 k-points, bands at 4 k-points) on 16 vCPUs (AMD EPYC).", "HSE06+SOC single point with band energies (12 atoms, 18 k-points, bands at 2 k-points): 69 s on 16 vCPUs (AMD EPYC).", "Together these used 27 vCPU-minutes."]}}